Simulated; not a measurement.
{"formula": "LaRh2Bi2", "space_group": "P2_1/m", "property": "orbital make-up of the electronic states", "method": {"name": "r²SCAN, with Löwdin's projections of the states", "program": "our DFT code", "known_error": "In our tests on 61 crystals, our DFT code and VASP agreed within 0.05 eV on a centre and 1 point on a share nine times in ten, but another choice of orbitals often changes a share by 10 to 60% of itself, and typically moves a centre by 0.1 eV, or by 0.3 for an early metal's d and 0.7 for a metal's p."}, "notes": ["Our DFT code projects the states on free atoms' orbitals, made orthogonal by Löwdin's method, and our own script averages over energy, so counts and shares are approximate.", "A shell's centre is the mean energy of the middle 80% of its filled states, over all its element's atoms, and its marks are the means around their 10% and 90% points. Its count includes its share of the bonds, so a formally empty shell has one too.", "Energies are from the Fermi level, and states are counted down to −12 eV, or −17 for La 5d, Bi 6s and Bi 6p. A shell may have gaps between its marks, so its centre is a mean and needn't be a level. Weight in a distant band can pull a mark far out, and the centre too.", "Densities of states are of both spins, and are converged to about 5%, except beside narrow peaks and in dips. Those at the Fermi level are averaged over about 0.1 eV, so beside a steep edge they take in its tail.", "The rest of the states lies in shells that aren't named, such as most elements' outer s, or in no orbital, as between the atoms. Most metals' empty p shells aren't projected on, so their neighbours' counts and shares take in part of that weight.", "The d shell of La is wide enough to take in part of the neighbours' states, so its weight in the filled states and at the Fermi level can be too high.", "The f shell of La is empty in the free atom, so its count is mixed in from other states, and its weight in the filled states and at the Fermi level depends much on the projection.", "These states are calculated without spin–orbit coupling, which would split Bi 6p."], "caution": "The crystal's structure or ground state is in some doubt; see the notes after the results.", "structure": {"cell": {"a": 4.846, "b": 4.793, "c": 10.235, "beta": 92.8}, "sites": [["La", "2e", 0.2209, 0.25, 0.2381], ["Rh", "2e", 0.2602, 0.25, 0.6226], ["Rh", "2e", 0.8249, 0.25, 0.0089], ["Bi", "2e", 0.3029, 0.25, 0.8813], ["Bi", "2e", 0.7491, 0.25, 0.5005]], "relaxed_in": "r²SCAN", "starting_structure": "a calculated one from the Alexandria database"}, "values": {"filled_shells": {"La 5d": {"electrons_per_atom": 2.0, "centre_eV": -2.36, "lower_mark_eV": null, "upper_mark_eV": -0.3}, "La 4f": {"electrons_per_atom": 0.2, "centre_eV": -1.6, "lower_mark_eV": -4.0, "upper_mark_eV": -0.2}, "Rh 4d": {"electrons_per_atom": 8.5, "centre_eV": -2.31, "lower_mark_eV": -4.1, "upper_mark_eV": -0.9}, "Bi 6s": {"electrons_per_atom": 1.6, "centre_eV": -11.5, "lower_mark_eV": -12.3, "upper_mark_eV": -7.4}, "Bi 6p": {"electrons_per_atom": 3.2, "centre_eV": -3.49, "lower_mark_eV": -5.2, "upper_mark_eV": -0.8}}, "states_at_the_fermi_level_per_eV_per_atom": 0.64, "mean_states_per_eV_per_atom_in_ranges_from_the_fermi_level": {"−1.5 to 0 eV": 0.77, "−0.3 to 0 eV": 0.64, "0 to 0.3 eV": 0.65, "0 to 1.5 eV": 0.5}, "shares_at_the_fermi_level_percent": {"Rh 4d": 40, "Bi 6p": 26, "La 5d": 21, "La 4f": 4, "Bi 6s": 3, "the rest": 6}, "states_at_the_fermi_level_per_eV_per_atom_of_its_element": {"La 5d": 0.67, "La 4f": 0.11, "Rh 4d": 0.64, "Bi 6s": 0.051, "Bi 6p": 0.41}}, "ground_state": {"method": "r²SCAN", "program": "our DFT code", "energy_above_hull_meV_per_atom": 13, "magnetic_order": "none"}, "notes_on_the_results": {"notes": ["Part of La 5d lies far down, among the s bands, which pull its lower mark down to −7.3 eV, so that isn't given as a value.", "Within 1.5 eV of the Fermi level the density of states, per eV and atom and averaged over about 0.1 eV, is highest (1.06) at the lower end of that range. Within 1.5 eV of the Fermi level it is lowest (0.36) at +0.95 eV.", "The remaining notes are on the crystal's structure and ground state.", "Learned potentials relaxed some other structures of this formula and put them higher, and DFT didn't calculate them, so one may still be lower."]}, "run_times": {"this_property": ["Our DFT code, r²SCAN single point with density of states (10 atoms, 256 k-points, 1,372-point k-mesh for the density of states): 53 s on 16 vCPUs (AMD EPYC)."]}}